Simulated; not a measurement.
{"formula": "C9H9BN6O3", "space_group": "P6_3/m", "property": "effective masses", "method": {"name": "r²SCAN+rVV10 without spin–orbit coupling or phonons, as the bare bands' conductivity masses, averaged over each edge's carriers at 300 K", "program": "The DFT code and BoltzTraP2 26.3.1"}, "notes": ["A carrier's mass is the harmonic mean over directions.", "The distance to the next band is the least at one k-point, among the states within 0.1 eV of the edge.", "The remaining notes are on the crystal's structure and ground state.", "A measured crystal that otherwise matches it is reported with a distortion to a lower symmetry, which the calculated one lacks.", "In a crystal of molecules, the gap in r²SCAN+rVV10 was typically 35 to 45% narrower than by G₀W₀ in our tests."], "caution": "Some of these results are doubtful; see the notes after them.", "structure": {"cell": {"a": 10.037, "c": 6.119}, "sites": [["C", "6h", 0.2988, 0.1072, 0.25], ["C", "6h", 0.367, 0.2636, 0.25], ["C", "6h", 0.5386, 0.1866, 0.25], ["H", "6h", 0.0191, 0.6757, 0.25], ["H", "6h", 0.1411, 0.4644, 0.25], ["H", "6h", 0.1776, 0.0234, 0.25], ["B", "2c", "1/3", "2/3", 0.25], ["O", "6h", 0.2543, 0.5094, 0.25], ["N", "6h", 0.4063, 0.0595, 0.25], ["N", "6h", 0.5233, 0.3151, 0.25]], "relaxed_in": "r²SCAN+rVV10", "starting_structure": "a measured one from the Crystallography Open Database"}, "values": {"electron_mass_mₑ": 1.7, "electron_masses_by_direction_mₑ": {"in the ab plane": 1.4, "along c": 3.3}, "electron_density_of_states_mass_mₑ": 2.7, "effective_density_of_conduction_states_at_300_K_per_cm3": 1.1e+20, "conduction_bottom_at": "K", "distance_to_the_next_conduction_band_eV": 0.06, "hole_mass_mₑ": 3.9, "hole_masses_by_direction_mₑ": {"in the ab plane": 5.0, "along c": 2.6}, "hole_density_of_states_mass_mₑ": 4.4, "effective_density_of_valence_states_at_300_K_per_cm3": 2.3e+20, "valence_top_at": "K", "distance_to_the_next_valence_band_eV": 0.04}, "ground_state": {"method": "r²SCAN+rVV10", "program": "dft", "energy_above_hull_meV_per_atom": 195, "magnetic_order": "none"}, "notes_on_the_results": {"notes": ["The remaining notes are on the crystal's structure and ground state.", "Its volume ends 5% smaller than in the measured structure from which it began. The calculation leaves out thermal and zero-point expansion.", "The crystal's relaxation began in space group P-3 with 56 atoms in the primitive cell, and ended within 0.03 Å of the higher symmetry of space group P6_3/m."], "on_the_method": {"known_error": "We have no test on crystals of molecules or on bands as narrow as its holes', whose masses depend strongly on the functional, and whose real carriers often hop as small polarons."}}, "run_times": {"this_property": ["r²SCAN+rVV10 single point with band energies, 5 runs (56 atoms, 24 k-points): from 9 s (bands at 22 k-points) to 39 s (bands at 320 k-points) on 16 vCPUs (AMD EPYC), summing to 2.1 min.", "BoltzTraP2, band interpolation and Boltzmann transport (56 atoms, 8 bands, 295 irreducible k-points): 4 s on 4 vCPUs (Intel Xeon).", "Together these used 34 vCPU-minutes."]}}